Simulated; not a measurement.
{"film": "amorphous InGaZnO₄ of low density (5.53 g/cm³)", "defect": "one added H", "series": "Added H atoms in amorphous InGaZnO₄ of low density (5.53 g/cm³), from site to site", "method": "Plane-wave PAW DFT in our DFT code, at the one k-point (¼, ¼, ¼) and at the film's own fixed lattice. r²SCAN found the structures, with the middle of a smooth cutoff at 330 eV in the searches and then at 540 eV. HSE06, DD-PBE0 and HISS are single points at those structures, at 510 eV. DD-PBE0 has 1/ε∞ = 0.292 of exact exchange, by the film's calculated ε∞, and HISS is a double range-separated hybrid. An even number of electrons was relaxed without spin, and then tested for a lower magnetic state in r²SCAN, but in the hybrids only at saddles with a narrow gap. \"HSE06, relaxed\" is no single point, but has each structure converged again in HSE06. At each charge DFT relaxed starting structures about the site, and for a full shell that stayed there a learned potential proposed more. The lowest form at the site was taken, which needn't be the lowest in the cell. Where hops were searched, it then settled, step by step, into any lower minimum that it reaches with its electrons kept, either over less than 0.2 eV or, if that minimum is no hop away, by a way no higher than its lowest hop. Values are for the settled form unless they say otherwise. H was searched throughout one sphere, of radius 3.5 Å about an O, so its forms lie at different places. At +1 it's a hydroxyl. At −1 it was searched as H⁻ on metal, and separately as a hydroxyl beside two electrons that metals trap within 4.2 Å of the H, and a level takes the lower of those in each method unless it says otherwise. That second search mostly began by drawing two metals together as the O between them made way. It had no learned potential, hops or settling, so how fast its form arises is unknown, and charge 0 wasn't started from it. A hop moves an O or H by over 1.5 Å to another site, or changes what an H is bonded to. It keeps any trapped electrons at every minimum and saddle on its way, and in r²SCAN has a barrier back of at least 0.15 eV. Its barrier is r²SCAN's highest saddle over the start, with no zero-point energy or correction for images. Where it has several, those within 0.1 eV of that one were tested too, and some lower ones, as where its prefactor is large. Its rate adds the waiting time over any of them that lengthens the wait by a quarter or more in some method. An untested one may still be the slowest. A rate is along that one way, and counts no time in any minimum but the start. A hop's end may fall further. A single hop may be undone, so these aren't the activation energies of diffusion. Climbing-image nudged elastic bands (NEBs) ran towards the likeliest neighbouring minima. A saddle was sought at each hump, and any that converged was relaxed down both sides, until saddles, or NEBs with no hump, joined the two ends, or a few rounds had run. The lowest hops found are given, with each sort of end in turn. Rates are from harmonic transition-state theory with quantum modes and no thermal expansion, times Skodje and Truhlar's tunnelling factor for a parabolic barrier. A prefactor is one saddle's rate divided by exp(−barrier/kT), so it includes the zero-point energy, which the barrier leaves out. Every method's rate has r²SCAN's prefactor, in which any other mode within 15 cm⁻¹ of zero counts as 15. The modes are the whole cell's, at the lower cutoff. Structures and charges are r²SCAN's. In, Ga and Zn count as bonded to O within 2.65, 2.35 and 2.5 Å, and to H within 2.45, 2.2 and 2.25. A bond to O is broken or made if it passes that by 0.15 Å on both sides. Coordinates are in Å from the O, the vacant site, the H or the middle of two H.", "film's_making": "The film is modelled by 8 cubic, periodic and stoichiometric cells of 168 atoms, with no surface and no hydrogen of their own. A learned potential cooled each from a melt, at 10 K/ps from 1,900 to 700 K, in a swollen box that it then released, which left it less dense, with wider voids. r²SCAN relaxed the cells to zero pressure, though a cube keeps a shear stress of about 1 GPa, and aged them: it put a vacancy (neutral, and +2) or a proton at each O, or a hydride beside each metal atom, relaxed, undid that and relaxed again, and kept any form that was over 0.04 eV lower with no O–O or metal–metal bond. A wider search can still find lower ones. A sputtered or ALD film isn't made so, and its structure may differ.", "known_errors": "At 34 sites r²SCAN's search was repeated with twice the effort and another seed. Of their 50 lowest barriers, 37 stayed within 0.05 eV. The rest moved by a median of 24%, and three several-fold, mostly as the defect began in another form. At the full cutoff and with opposite finite differences, 12 hops' r²SCAN prefactors moved by 0.08 of a decade (root mean square; 20%), but the harmonic approximation itself wasn't tested. Converged again in cells eight times as large, in r²SCAN at the lower cutoff, 61 barriers moved by 0.10 eV (root mean square; 12% of their mean), and most where the defect rearranges the film widely. Nine more had saddles whose filled level lay over r²SCAN's conduction edge or within 0.3 eV of it, and at least four of those ionised. Even with their electrons kept at the defect, the nine fell by 25% on average (17% in HSE06 at those structures), and two by over 75%. At the same structures, 31 r²SCAN barriers differed in VASP by 0.05 eV (root mean square; 6%). Against the RPA at the same structures, 36 barriers of defects with H were on average 12% lower in r²SCAN, and 7 to 8% in HSE06 and DD-PBE0, while HISS's scattered by 12%. For 24 of bare vacancies, the root mean square difference was 5% in HSE06 and DD-PBE0, 10% in r²SCAN and 14% in HISS. ", "lab_check": "We found no measurement of single hops in a film, or of H⁻'s, so only H⁺'s long-range diffusion was tested. For H⁺ in crystalline In₂O₃, HSE06's diffusivity at 450 °C was 6 times the measured one, within our bar of 30 times, but its activation energy was 44% (0.21 eV) too high, which misses our bar of 25%. In amorphous InGaZnO₄, HSE06's diffusivity (a geometric mean of eight cells) was off from four measured ones by a factor of 12 (from the logarithms' root mean square), within the bar of 30, being about 12 times too low at 100 °C and 19 times too high at 400. Its activation energy was 54% (0.44 eV) over the slope through those four, which misses the bar of 25%, and the other methods' were 46 to 68% over. The search was widened after the first comparison, in which HSE06 had a factor of 14 and 61%. The four are from one study, by way of a later paper's figure, of films rich in H whose ratio we took to be 1:1:1, and don't lie on one line: deuterium's slope up to 200 °C is 0.89 eV, and H's from 300 °C is 1.29. In crystalline ZnO, where we set no bar as measured slopes disagree, HSE06's diffusivity at 300 °C was about 85 times two measured ones, which traps may lower. Models of films' anneals and transistors' drift that were built on like calculations have missed their tests against measurements.", "cell": {"atoms": "In24 Ga24 Zn24 O96", "side_Å": 13.14, "film's_density_g/cm³": 5.53}, "site": "cell 7, site 152, an O that was chosen at random, apart from its cell's others", "charges": [{"charge": "+1", "start": {"hydrogen_is": "a hydroxyl", "hydrogen": [{"nearest_O_Å": 0.972, "next_O_Å": 2.37, "between_those_O_Å": 3.3, "nearest_O's_metals": "In at 2.13 Å (6 O), In at 2.13 Å (5 O)", "Bader_charge_e": 0.6}]}, "search": "15 relaxations at neighbouring places, 37 NEBs and 32 saddles", "hops": [{"hop": "the proton moves to another O", "saddles_on_the_way": 1, "at_the_highest": "a rearrangement on the way", "H_moves_Å": [3.6], "film's_change": {"furthest_move": "In by 0.45 Å"}, "saddle": {"its_unstable_mode_moves_most": "O", "hydrogen": [{"nearest_O_Å": 0.981, "next_O_Å": 2.0, "between_those_O_Å": 2.96, "nearest_O's_metals": "Zn at 1.99 Å (4 O), Zn at 2.15 Å (4 O), In at 2.21 Å (6 O)", "Bader_charge_e": 0.57}], "moving_O's_metals": "In at 1.99 Å (5 O), In at 2.00 Å (5 O)", "atoms_within_3.5_Å_of_the_moving_O_xyz": "O 0.00 0.00 0.00; In 0.89 1.40 -1.11; H 1.16 1.02 1.26; In 0.57 -1.50 1.21; O -0.95 -0.56 2.61; O -0.81 -0.70 -2.74; O 1.54 1.47 2.05; In -0.82 -2.40 -1.62; O 0.04 3.05 -0.03; O 2.48 -1.74 0.41; O 2.26 -0.29 -2.27; O -0.52 -3.15 0.40; Zn -2.73 -0.27 2.00; O -2.87 1.45 1.11; Zn -1.66 2.83 0.90; Ga 2.54 -1.93 -1.41", "imaginary_wavenumber_cm⁻¹": 98}, "end": {"hydrogen_is": "a hydroxyl", "hydrogen": [{"nearest_O_Å": 0.995, "next_O_Å": 1.74, "between_those_O_Å": 2.7, "nearest_O's_metals": "Zn at 2.00 Å (4 O), In at 2.19 Å (6 O), Zn at 2.42 Å (4 O)", "Bader_charge_e": 0.6}]}, "end_over_the_start_eV": {"r²SCAN": 0.44, "HSE06": 0.39, "DD-PBE0": 0.38, "HISS": 0.35, "HSE06, relaxed": 0.4}, "barrier_eV": {"r²SCAN": 0.75, "HSE06": 0.7, "DD-PBE0": 0.69, "HISS": 0.69, "HSE06, relaxed": 0.71}, "barrier's_range_across_methods": {"eV": 0.06, "percent_of_their_mean": 9}, "zero-point_change_eV": 0.02, "rates": {"100 °C": {"prefactor_THz": 1.2, "log10_of_the_rate_per_second": {"r²SCAN": 2.0, "HSE06": 2.7, "DD-PBE0": 2.7, "HISS": 2.8, "HSE06, relaxed": 2.5}, "range_in_decades": 0.9, "H's_rate_over_D's": 1.0}, "250 °C": {"prefactor_THz": 1.3, "log10_of_the_rate_per_second": {"r²SCAN": 4.9, "HSE06": 5.4, "DD-PBE0": 5.4, "HISS": 5.5, "HSE06, relaxed": 5.3}, "range_in_decades": 0.6, "H's_rate_over_D's": 1.0}, "400 °C": {"prefactor_THz": 1.3, "log10_of_the_rate_per_second": {"r²SCAN": 6.5, "HSE06": 6.9, "DD-PBE0": 6.9, "HISS": 7.0, "HSE06, relaxed": 6.8}, "range_in_decades": 0.5, "H's_rate_over_D's": 1.0}}}, {"hop": "the proton moves to another O", "saddles_on_the_way": 3, "H_moves_Å": [3.45], "film's_change": {"furthest_move": "Zn by 0.83 Å", "move_over_0.5_Å": "1 Zn", "bonds_broken": "1 In–O and 1 Zn–O", "bonds_made": "1 Zn–O"}, "saddle": {"its_unstable_mode_moves_most": "H", "hydrogen": [{"nearest_O_Å": 1.158, "next_O_Å": 1.36, "between_those_O_Å": 2.46, "nearest_O's_metals": "Ga at 1.91 Å (4 O), In at 2.13 Å (4 O), In at 2.21 Å (6 O)", "Bader_charge_e": 0.63}], "atoms_within_3.5_Å_of_the_moving_H_xyz": "H 0.00 0.00 0.00; O -0.35 -1.08 -0.23; O 0.87 1.04 0.07; In 1.49 -1.24 -1.29; Ga -1.99 -0.93 -1.19; O 0.31 -1.12 2.33; In 1.38 0.63 2.12; O -2.47 0.67 -0.63; O 2.76 -1.08 0.33; In -0.40 -2.78 1.18; Ga 1.62 2.69 -0.44; O -1.23 -1.51 -2.73; O 1.44 -0.36 -3.08", "imaginary_wavenumber_cm⁻¹": 892}, "end": {"hydrogen_is": "a hydroxyl", "hydrogen": [{"nearest_O_Å": 0.975, "next_O_Å": 2.31, "between_those_O_Å": 3.25, "nearest_O's_metals": "Ga at 1.93 Å (4 O), In at 2.27 Å (6 O)", "Bader_charge_e": 0.61}]}, "end_over_the_start_eV": {"r²SCAN": -0.46, "HSE06": -0.49, "DD-PBE0": -0.5, "HISS": -0.57, "HSE06, relaxed": -0.49}, "barrier_eV": {"r²SCAN": 0.8, "HSE06": 0.86, "DD-PBE0": 0.9, "HISS": 0.97, "HSE06, relaxed": 0.86}, "barrier's_range_across_methods": {"eV": 0.17, "percent_of_their_mean": 19}, "zero-point_change_eV": -0.13, "rates": {"100 °C": {"prefactor_THz": 520.0, "log10_of_the_rate_per_second": {"r²SCAN": 3.9, "HSE06": 3.1, "DD-PBE0": 2.5, "HISS": 1.6, "HSE06, relaxed": 3.1}, "range_in_decades": 2.3, "H's_rate_over_D's": 4.6}, "250 °C": {"prefactor_THz": 140.0, "log10_of_the_rate_per_second": {"r²SCAN": 6.4, "HSE06": 5.9, "DD-PBE0": 5.5, "HISS": 4.8, "HSE06, relaxed": 5.9}, "range_in_decades": 1.6, "H's_rate_over_D's": 3.0}, "400 °C": {"prefactor_THz": 75.0, "log10_of_the_rate_per_second": {"r²SCAN": 7.9, "HSE06": 7.4, "DD-PBE0": 7.1, "HISS": 6.6, "HSE06, relaxed": 7.4}, "range_in_decades": 1.3, "H's_rate_over_D's": 2.4}}}, {"hop": "the proton moves to another O", "saddles_on_the_way": 1, "H_moves_Å": [2.06], "film's_change": {"furthest_move": "O by 0.32 Å"}, "saddle": {"its_unstable_mode_moves_most": "H", "hydrogen": [{"nearest_O_Å": 1.175, "next_O_Å": 1.38, "between_those_O_Å": 2.55, "nearest_O's_metals": "Zn at 1.93 Å (4 O), Ga at 2.07 Å (5 O), Zn at 2.09 Å (4 O)", "Bader_charge_e": 0.62}], "atoms_within_3.5_Å_of_the_moving_H_xyz": "H 0.00 0.00 0.00; O -0.89 0.57 0.52; O 1.11 -0.64 -0.50; Zn -0.02 2.29 0.61; Zn -1.14 -1.06 1.81; O 0.68 -1.21 2.28; In 2.55 0.72 -1.19; In 2.12 -1.93 0.81; O 1.66 2.45 -0.38; Ga -2.62 1.17 1.48; Zn 1.61 0.58 2.81; O -1.96 -2.58 1.03; O 0.85 2.42 2.38", "imaginary_wavenumber_cm⁻¹": 994}, "end": {"hydrogen_is": "a hydroxyl", "hydrogen": [{"nearest_O_Å": 0.968, "next_O_Å": 2.66, "between_those_O_Å": 2.77, "nearest_O's_metals": "Zn at 1.96 Å (4 O), Ga at 1.98 Å (4 O), Zn at 2.17 Å (4 O)", "Bader_charge_e": 0.59}]}, "end_over_the_start_eV": {"r²SCAN": 0.22, "HSE06": 0.24, "DD-PBE0": 0.25, "HISS": 0.27, "HSE06, relaxed": 0.25}, "barrier_eV": {"r²SCAN": 0.85, "HSE06": 0.94, "DD-PBE0": 0.99, "HISS": 1.13, "HSE06, relaxed": 0.94}, "barrier's_range_across_methods": {"eV": 0.28, "percent_of_their_mean": 29}, "zero-point_change_eV": -0.17, "rates": {"100 °C": {"prefactor_THz": 2600.0, "log10_of_the_rate_per_second": {"r²SCAN": 3.9, "HSE06": 2.7, "DD-PBE0": 2.0, "HISS": 0.1, "HSE06, relaxed": 2.7}, "range_in_decades": 3.8, "H's_rate_over_D's": 5.7}, "250 °C": {"prefactor_THz": 480.0, "log10_of_the_rate_per_second": {"r²SCAN": 6.5, "HSE06": 5.6, "DD-PBE0": 5.1, "HISS": 3.8, "HSE06, relaxed": 5.6}, "range_in_decades": 2.7, "H's_rate_over_D's": 3.3}, "400 °C": {"prefactor_THz": 210.0, "log10_of_the_rate_per_second": {"r²SCAN": 8.0, "HSE06": 7.3, "DD-PBE0": 6.9, "HISS": 5.8, "HSE06, relaxed": 7.3}, "range_in_decades": 2.1, "H's_rate_over_D's": 2.5}}}, {"hop": "the proton moves to another O", "saddles_on_the_way": 3, "H_moves_Å": [4.9], "film's_change": {"furthest_move": "O by 1.03 Å", "move_over_0.5_Å": "3 O", "bonds_broken": "1 In–O", "bonds_made": "2 Ga–O"}, "saddle": {"its_unstable_mode_moves_most": "H", "hydrogen": [{"nearest_O_Å": 1.237, "next_O_Å": 1.26, "between_those_O_Å": 2.33, "nearest_O's_metals": "Ga at 1.95 Å (4 O), In at 2.15 Å (6 O), In at 2.16 Å (5 O)", "Bader_charge_e": 0.63}], "atoms_within_3.5_Å_of_the_moving_H_xyz": "H 0.00 0.00 0.00; O 0.62 -1.06 -0.11; O -1.02 0.54 -0.50; Ga -0.95 -1.15 -1.26; In 2.59 -0.73 -0.91; O 2.59 1.20 0.09; Ga -2.45 1.51 -1.09; O -0.02 -1.44 -2.76; In 0.87 -2.77 1.19; O 2.27 -1.17 2.02; O -2.32 -2.27 -0.86", "imaginary_wavenumber_cm⁻¹": 1347}, "end": {"hydrogen_is": "a hydroxyl", "hydrogen": [{"nearest_O_Å": 1.019, "next_O_Å": 1.62, "between_those_O_Å": 2.63, "nearest_O's_metals": "Ga at 1.87 Å (4 O), Ga at 1.87 Å (4 O)", "Bader_charge_e": 0.64}]}, "end_over_the_start_eV": {"r²SCAN": -0.29, "HSE06": -0.21, "DD-PBE0": -0.19, "HISS": -0.07, "HSE06, relaxed": -0.22}, "barrier_eV": {"r²SCAN": 0.97, "HSE06": 1.13, "DD-PBE0": 1.2, "HISS": 1.43, "HSE06, relaxed": 1.13}, "barrier's_range_across_methods": {"eV": 0.46, "percent_of_their_mean": 39}, "zero-point_change_eV": -0.19, "rates": {"100 °C": {"prefactor_THz": 3900.0, "log10_of_the_rate_per_second": {"r²SCAN": 2.5, "HSE06": 0.4, "DD-PBE0": -0.6, "HISS": -3.8, "HSE06, relaxed": 0.3}, "range_in_decades": 6.2, "H's_rate_over_D's": 8.6}, "250 °C": {"prefactor_THz": 440.0, "log10_of_the_rate_per_second": {"r²SCAN": 5.3, "HSE06": 3.8, "DD-PBE0": 3.1, "HISS": 0.8, "HSE06, relaxed": 3.8}, "range_in_decades": 4.4, "H's_rate_over_D's": 3.7}, "400 °C": {"prefactor_THz": 170.0, "log10_of_the_rate_per_second": {"r²SCAN": 6.9, "HSE06": 5.8, "DD-PBE0": 5.2, "HISS": 3.5, "HSE06, relaxed": 5.8}, "range_in_decades": 3.5, "H's_rate_over_D's": 2.7}}}]}, {"charge": "−1", "start": {"hydrogen_is": "H on metal", "hydrogen": [{"nearest_O_Å": 2.475, "its_metals": "Zn at 1.62 Å (3 O), Zn at 1.70 Å (4 O)", "Bader_charge_e": -0.4}]}, "search": "22 relaxations at neighbouring places, 19 NEBs and 25 saddles", "ionising": "It can give electrons to the conduction band, as it becomes a hydroxyl. In r²SCAN the lowest such way found has its top 1.20 eV over the start. That is only an upper bound, and has no rate, since the band lies well over its true edge at this k-point.", "hops": [{"hop": "H moves among the metals", "saddles_on_the_way": 2, "H_moves_Å": [2.98], "film's_change": {"furthest_move": "O by 1.14 Å", "move_over_0.5_Å": "3 O, 1 Zn and 1 Ga", "bonds_broken": "1 Ga–O and 1 Zn–O", "bonds_made": "1 In–O and 2 Zn–O"}, "saddle": {"its_unstable_mode_moves_most": "Zn", "hydrogen": [{"nearest_O_Å": 2.448, "its_metals": "In at 1.91 Å (5 O), Zn at 2.15 Å (3 O)", "Bader_charge_e": -0.46}], "atoms_within_3.5_Å_of_the_moving_H_xyz": "H 0.00 0.00 0.00; In 1.64 0.67 -0.71; Zn -1.58 -0.81 1.22; O 1.55 -1.50 -1.16; O -2.13 0.97 0.98; O -0.02 -1.25 2.22; Zn -0.87 2.32 0.82; O 0.84 2.55 -0.10; In 1.50 -2.12 0.94; O 2.30 0.82 1.67; Zn 0.81 0.57 2.99; O 1.62 1.08 -2.83", "imaginary_wavenumber_cm⁻¹": 70}, "end": {"hydrogen_is": "H on metal", "hydrogen": [{"nearest_O_Å": 2.409, "its_metals": "In at 1.89 Å (4 O), In at 1.90 Å (5 O)", "Bader_charge_e": -0.41}]}, "end_over_the_start_eV": {"r²SCAN": 0.26, "HSE06": 0.14, "DD-PBE0": 0.1, "HISS": 0.08, "HSE06, relaxed": 0.14}, "barrier_eV": {"r²SCAN": 0.73, "HSE06": 0.64, "DD-PBE0": 0.62, "HISS": 0.63, "HSE06, relaxed": 0.64}, "barrier's_range_across_methods": {"eV": 0.12, "percent_of_their_mean": 18}, "zero-point_change_eV": -0.02, "rates": {"100 °C": {"prefactor_THz": 2.3, "log10_of_the_rate_per_second": {"r²SCAN": 2.5, "HSE06": 3.8, "DD-PBE0": 4.0, "HISS": 3.9, "HSE06, relaxed": 3.7}, "range_in_decades": 1.6, "H's_rate_over_D's": 1.4}, "250 °C": {"prefactor_THz": 1.9, "log10_of_the_rate_per_second": {"r²SCAN": 5.2, "HSE06": 6.1, "DD-PBE0": 6.3, "HISS": 6.2, "HSE06, relaxed": 6.1}, "range_in_decades": 1.1, "H's_rate_over_D's": 1.2}, "400 °C": {"prefactor_THz": 1.8, "log10_of_the_rate_per_second": {"r²SCAN": 6.8, "HSE06": 7.5, "DD-PBE0": 7.6, "HISS": 7.5, "HSE06, relaxed": 7.4}, "range_in_decades": 0.9, "H's_rate_over_D's": 1.1}}}, {"hop": "from H on metal to a hydroxyl", "saddles_on_the_way": 1, "H_moves_Å": [1.67], "film's_change": {"furthest_move": "Zn by 0.72 Å", "move_over_0.5_Å": "1 Zn", "bonds_broken": "2 Zn–O", "bonds_made": "1 Zn–O"}, "saddle": {"its_unstable_mode_moves_most": "H", "hydrogen": [{"nearest_O_Å": 1.325, "next_O_Å": 2.71, "between_those_O_Å": 3.2, "nearest_O's_metals": "Ga at 1.95 Å (5 O), Zn at 2.01 Å (4 O), In at 2.14 Å (6 O)", "its_metals": "Zn at 1.77 Å (3 O), Zn at 1.94 Å (3 O)", "Bader_charge_e": 0.05}], "atoms_within_3.5_Å_of_the_moving_H_xyz": "H 0.00 0.00 0.00; O 0.33 -1.16 -0.55; Zn -1.57 0.81 0.09; Zn 0.53 1.18 1.44; Zn 0.88 -1.99 1.19; O 0.33 -0.65 2.61; In 2.31 -0.79 -1.26; Ga -0.61 -1.59 -2.20; O -2.31 -1.24 -1.22; O -2.96 -0.11 1.13; O 2.73 -1.57 0.77; O -2.42 1.69 -1.40; O -0.81 0.04 -3.18; O 0.26 3.12 1.50", "imaginary_wavenumber_cm⁻¹": 1210}, "end": {"hydrogen_is": "a hydroxyl", "hydrogen": [{"nearest_O_Å": 1.01, "next_O_Å": 2.63, "between_those_O_Å": 2.71, "nearest_O's_metals": "Ga at 2.00 Å (5 O), Zn at 2.08 Å (4 O), In at 2.19 Å (6 O)", "Bader_charge_e": 0.47}], "trapped_electrons": {"of_the_highest_filled_level": "Zn with 3 O has 17% (and gains 0.46 e), Zn with 3 O has 16% (and gains 0.57 e)", "closest_of_those_metals": "Zn–Zn at 2.46 Å, against 3.30 in the perfect film"}}, "end_over_the_start_eV": {"r²SCAN": 0.78, "HSE06": 0.78, "DD-PBE0": 0.83, "HISS": 0.96, "HSE06, relaxed": 0.76}, "barrier_eV": {"r²SCAN": 1.02, "HSE06": 1.07, "DD-PBE0": 1.13, "HISS": 1.26, "HSE06, relaxed": 1.07}, "barrier's_range_across_methods": {"eV": 0.24, "percent_of_their_mean": 21}, "zero-point_change_eV": -0.08, "rates": {"100 °C": {"prefactor_THz": 240.0, "log10_of_the_rate_per_second": {"HSE06": -0.1, "DD-PBE0": -0.8, "HISS": -2.7, "HSE06, relaxed": 0.0}, "range_in_decades": 2.6, "H's_rate_over_D's": 3.2}, "250 °C": {"prefactor_THz": 95.0, "log10_of_the_rate_per_second": {"HSE06": 3.7, "DD-PBE0": 3.1, "HISS": 1.8, "HSE06, relaxed": 3.7}, "range_in_decades": 1.9, "H's_rate_over_D's": 2.2}, "400 °C": {"prefactor_THz": 64.0, "log10_of_the_rate_per_second": {"HSE06": 5.8, "DD-PBE0": 5.4, "HISS": 4.4, "HSE06, relaxed": 5.8}, "range_in_decades": 1.5, "H's_rate_over_D's": 1.8}}, "notes": ["At the saddle, in r²SCAN, the highest filled level lies over the conduction edge or within 0.3 eV of it, so in a larger cell the band may take its electrons.", "At the end, in r²SCAN, the highest filled level lies over the conduction edge or within 0.3 eV of it, so in a larger cell the band may take its electrons."]}]}], "note_on_the_runs": "A run of rough relaxations has up to four, with the time of all and the steps of the longest.", "run_times": ["rough r²SCAN relaxations of a search, in our DFT code, 10 runs (169 atoms): 102 to 472 s each on 8 vCPUs (AMD EPYC).", "rough r²SCAN bands, with their saddles and descents, in our DFT code, 56 runs (169 atoms): 138 to 2,012 s each on 8 vCPUs (AMD EPYC, Intel Xeon).", "r²SCAN saddle search and single point, in our DFT code, 7 runs (169 atoms): 299 to 383 s each on 8 vCPUs (AMD EPYC, Intel Xeon).", "single points in HSE06, DD-PBE0, HISS, with the search for lower states, in our DFT code, 3 runs (169 atoms): 48 to 52 s each on one H100.", "HSE06 saddle search and single point, in our DFT code (169 atoms): 36 s on one H100.", "r²SCAN relaxation and single point, in our DFT code, 6 runs (169 atoms): 249 to 375 s each on 8 vCPUs (AMD EPYC, Intel Xeon).", "HSE06 relaxation and single point, in our DFT code (169 atoms): 36 s on one H100.", "the whole cell's rough r²SCAN force constants, by finite differences, in our DFT code, 6 runs (169 atoms): 172 to 442 s each on one H200.", "the whole cell's rough r²SCAN force constants, by finite differences, in our DFT code, 2 runs (169 atoms): 200 to 251 s each on one H100.", "single points in HSE06, DD-PBE0, HISS, with the search for lower states, in our DFT code, 9 runs (169 atoms): 40 to 103 s each on one H200.", "HSE06 saddle search and single point, in our DFT code, 5 runs (169 atoms): 29 to 73 s each on one H200.", "HSE06 relaxation and single point, in our DFT code, 5 runs (169 atoms): 22 to 28 s each on one H200."]}